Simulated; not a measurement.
{"formula": "PdH", "space_group": "Fm-3m", "property": "the elastic constants, and the bulk, shear and Young's moduli", "method": {"name": "small strains, starting from the crystal as relaxed in optB86b-vdW", "program": "VASP 6.6.1", "run_in": "optB86b-vdW", "as_run": ["VASP strained the relaxed crystal, in optB86b-vdW."], "in_general": "The cell is strained slightly along each independent direction, its atoms are relaxed, and the elastic constants are read from the stresses, in the ground state's own method and magnetic order. The moduli are Hill's means for a dense polycrystal at 0 K. They say how a perfect crystal gives at first, and nothing of when it yields or breaks. Our DFT code, VASP or ABINIT gives the forces and stresses, and our own scripts fit the constants to them. Outside our DFT code they also relax the atoms, and they correct VASP's stress for its cutoff."}, "notes": ["VASP strained the relaxed crystal, in optB86b-vdW."], "structure": {"cell": {"a": 4.105}, "sites": [["Pd", "4a", 0, 0, 0], ["H", "4b", 0.5, 0.5, 0.5]], "relaxed_in": "optB86b-vdW", "starting_structure": "a measured one from the Crystallography Open Database"}, "values": {"bulk_modulus_in_GPa": 187, "shear_modulus_in_GPa": 40, "Young's_modulus_in_GPa": 112}, "notes_on_the_results": {"notes": ["Elastic constants in GPa (atoms relaxed under strains of about 2%): C₁₁ = 215, C₁₂ = 173, C₄₄ = 60.9.", "A polycrystal, by Hill's mean: bulk modulus 187 GPa, shear modulus 40.0 GPa, Young's modulus 112 GPa, Poisson's ratio 0.40."]}, "run_times": {"this_calculation": ["The learned potential PET-OMat, finite-difference Hessian to precondition DFT's relaxation, 2 runs (2 atoms): 1 s each on 4 vCPUs (Intel Xeon).", "VASP, optB86b-vdW relaxation in a fixed cell for the elastic constants, 2 runs (2 atoms, 28×28×28 k-mesh, 1 step): 2.0 to 2.2 min each on 16 vCPUs.", "Together these used 67 vCPU-minutes."]}}